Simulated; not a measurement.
{"formula": "AlP", "space_group": "F-43m", "property": "the optical frequencies, with the atoms that move in each", "method": {"name": "lattice dynamics at Γ, starting from the crystal as relaxed in SCAN", "program": "VASP 6.6.1", "run_in": "SCAN", "as_run": ["VASP calculated the vibrations at Γ from displacements in SCAN, for the relaxed crystal."], "in_general": "The harmonic frequencies at the zone centre of the primitive cell are calculated in the ground state's own method and magnetic order, for a metal or an insulator. They leave out the longitudinal shift, anharmonicity and the rest of the zone, so they can't show that a crystal is stable. Against 15 or more crystals' measurements, r²SCAN's and HSE06's highest frequency was typically 2 or 3% off, more if soft. Our DFT code gives the force constants, or VASP the forces on displaced atoms, from which our own scripts take them. The scripts impose the crystal's symmetry and the acoustic sum rule, and find the modes."}, "notes": ["VASP calculated the vibrations at Γ from displacements in SCAN, for the relaxed crystal."], "structure": {"cell": {"a": 5.469}, "sites": [["Al", "4a", 0, 0, 0], ["P", "4c", 0.25, 0.25, 0.25]], "relaxed_in": "SCAN", "starting_structure": "a measured one from the Crystallography Open Database"}, "values": {"lowest_optical_vibration_at_Γ_in_cm⁻¹": 443, "highest_vibration_at_Γ_without_the_longitudinal_shift_in_cm⁻¹": 443}, "notes_on_the_results": {"notes": ["Optical vibrations at Γ in cm⁻¹: 443 (×3). Its kinetic energy is 53% Al and 47% P. In a polar crystal these are the transverse frequencies.", "Each element's frequency in cm⁻¹, if one of its atoms moved in every primitive cell, all in step, with the other atoms held, as a root mean square over sites and directions: Al 324 and P 302. That leaves out the forces between an atom and its own copies, the nearest 3.9 Å away, so an atom that moved alone could be far faster. The root mean square of all the frequencies at Γ, with the three acoustic ones as zero, is 313 cm⁻¹."]}, "run_times": {"this_calculation": ["VASP, SCAN forces in one displaced cell for Γ phonons, 4 runs (2 atoms, 6×6×6 k-mesh): 12 to 22 s each on 16 vCPUs (AMD EPYC), summing to 72 s."]}}